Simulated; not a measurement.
{"formula": "Pd(SO4)2·2H2O", "space_group": "P2_1/c", "property": "relaxed structure and formation energy", "method": {"name": "r²SCAN+rVV10", "program": "dft", "known_error": "On layered crystals in our tests, it missed measured formation enthalpies by 0.08 eV per atom and volumes by 1.9% on average. Its competing phases and elements may have used any of our builds. Put on one zero, their energies agreed within 0.13 meV per atom in nine of ten, but about one magnetic run in fifty ended in another state."}, "notes": ["A learned potential took the relaxation's first steps, and DFT finished it. No distortion of lower symmetry was looked for, except any that an order of spins or orbitals brings, so the crystal may be unstable against one.", "The hull is built from a list of measured and predicted phases of these elements, in the same method. Most of those were relaxed by a learned potential and then loosely by DFT, which in a few left the potential's cell as it was.", "In our tests the cohesive energies of 22 transition metals missed by 0.4 eV per atom on average, and a compound carries its elements' errors in proportion.", "The formation energy leaves out zero-point energy, which matters with so much hydrogen.", "A label such as H1 counts that element's sites, in the structure's order.", "Our list of phases has no other structure of this formula, so none was compared.", "In our tests on compounds of Rh, Ir, Pd, Pt or Au with oxygen or a halogen, the gap in r²SCAN+rVV10 was typically 30 to 50% narrower than HSE06's, which may itself be too wide."], "values": {"formation_energy_eV_per_atom": -1.121, "energy_above_hull_meV_per_atom": 0, "cohesive_energy_eV_per_atom": 3.97, "band_gap_eV": 1.92, "gap_is_direct": false, "least_direct_gap_eV": 1.94, "density_g_per_cm3": 3.33, "volume_Å3_per_atom": 9.82, "magnetic_order": "none", "dimensions_of_bonding": 2, "is_polar": false, "nearest_neighbours_Å": {"H–O": 1.0, "S–O": 1.44, "Pd–O": 1.99}, "neighbours": {"Pd": "6 O (2 at 1.99 and 4 at 2.00 Å) [PdO₆ octahedron, angles 85 to 95°]", "H1 and H2": "1 O at 1.00 Å, facing 1 O at 1.61 to 1.64 Å (O–H···O 164 to 174°)", "S": "4 O at 1.44 to 1.53 Å", "O1 and O2": "1 S at 1.52 to 1.53 Å and 1 Pd at 2.00 Å (S–O–Pd 124 to 129°)", "O3": "2 H at 1.00 Å (107° apart) and 1 Pd at 1.99 Å", "O4 and O5": "1 S at 1.44 to 1.45 Å"}, "lowest_mixture_of_other_formulas": [{"formula": "(H3O)HSO4", "space_group": "P2_1/c", "share_of_atoms": 0.588, "formation_energy_eV_per_atom": -1.214, "structure_is_from": "the Materials Project"}, {"formula": "PdSO4", "space_group": "P4_2/m", "share_of_atoms": 0.353, "formation_energy_eV_per_atom": -1.098, "structure_is_from": "OQMD"}, {"formula": "O2", "space_group": "C2/m", "share_of_atoms": 0.059, "formation_energy_eV_per_atom": -0.068, "structure_is_from": "the Materials Project"}], "energy_above_that_mixture_meV_per_atom": -15}, "structure": {"cell": {"a": 6.898, "b": 5.488, "c": 9.236, "beta": 107.32}, "sites": [["Pd", "2a", 0, 0, 0], ["H", "4e", 0.2413, 0.1597, 0.463], ["H", "4e", 0.3647, 0.1484, 0.0896], ["S", "4e", 0.2515, 0.726, 0.2932], ["O", "4e", 0.0524, 0.6368, 0.3145], ["O", "4e", 0.1895, 0.7539, 0.62], ["O", "4e", 0.2308, 0.2327, 0.0477], ["O", "4e", 0.315, 0.541, 0.8632], ["O", "4e", 0.4061, 0.5386, 0.3346]], "relaxed_in": "r²SCAN+rVV10", "before_relaxation": {"source": "a guess, made by putting other elements into another crystal's structure, and relaxing or resizing it with learned potentials", "space_group": "P2_1/c", "cell": {"a": 6.941, "b": 5.636, "c": 9.464, "beta": 107.28}, "sites": [["Pd", "2a", 0, 0, 0], ["H", "4e", 0.2507, 0.1798, 0.4631], ["H", "4e", 0.3701, 0.1352, 0.086], ["S", "4e", 0.2424, 0.7417, 0.2972], ["O", "4e", 0.0458, 0.6671, 0.3249], ["O", "4e", 0.1785, 0.7473, 0.6276], ["O", "4e", 0.2393, 0.22, 0.0467], ["O", "4e", 0.3128, 0.5302, 0.8603], ["O", "4e", 0.3911, 0.5538, 0.338]]}}, "notes_on_the_results": {"notes": ["Through its 6 O, Pd shares corners with 4 S. Through its 4 O, S shares corners with 2 Pd.", "The strongest bonds, judged by their lengths, form layers, and the shortest contact between those is H–O at 1.64 Å. Between atoms other than H it is O–O at 2.64 Å.", "The formation energy is relative to fcc Pd (ferromagnetic in r²SCAN+rVV10, unlike the real metal; the moments lower that metal by about 10 meV per Pd atom), H₂ molecules, orthorhombic S₈ and O₂ molecules.", "The relaxed crystal is itself among the listed phases, one built by analogy with a form of SnH₄S₂O₁₀.", "No moments survive from a start with parallel spins.", "The band gap is indirect, from a point near k = (0.21, 0, −0.1) to the zone-boundary point k = (0.5, 0, −0.5). The least direct gap lies at a point near k = (0.37, 0, −0.36). Here k is in the reciprocal axes of the conventional cell."]}, "run_times": {"relaxation_and_ground_state": ["The learned potential PET-MAD, first guess at the structure, which DFT may not use (34 atoms): 19 s on 4 vCPUs (Intel Xeon).", "r²SCAN+rVV10 single point (34 atoms, 36 k-points, spin-polarised): 8 s on 16 vCPUs (Intel Xeon).", "r²SCAN+rVV10 relaxation, 2 runs (34 atoms): 16 s (120 k-points, 2 steps) and 33 s (36 k-points, 12 steps) on 16 vCPUs (Intel Xeon).", "r²SCAN+rVV10 single point with band energies, 3 runs (34 atoms, 36 k-points): from 9 s (bands at 49 k-points) to 23 s (bands at 75 k-points) on 16 vCPUs, summing to 43 s.", "Together these used 28 vCPU-minutes."]}}